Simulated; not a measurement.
{"material": "amorphous SiO₂/largely crystalline HfO₂ with an oxide layer of 50% Sn and 50% W, at 10.9×10¹⁴ cations/cm²", "family": "thinner and thicker dipole layers between amorphous silica and largely crystalline hafnia", "design": {"dopant": "W", "codopant": "Sn", "share": 50, "cations": 12}, "added_cations_1e14_per_cm2": {"Sn": 5.44, "W": 5.44}, "method": "Learned potentials made this structure. NEP89 quenched the two films, and PET-MAD relaxed them, and then, with every mass set to 25 u, melted the middle of the stack at 5000 K, held it at 3200 K for 4.5 ps, cooled it to 1400 K in 9 ps and then to 100 K, and relaxed it. r²SCAN at 500 eV (PAW, Γ point, dipole correction) then relaxed it for up to 12 steps, towards 0.12 eV/Å. Atoms tagged 0 stayed where the potentials put them, and those tagged 2 moved as one body. The undoped stacks' and crystalline oxides' values were calculated beforehand in the DFT code, with the same PAW files. A threshold shift is the vacuum step of a blank, which is the same stack with a layer of HfO₂, less this stack's. The blank's layer has as many cations as this one. What HSE06 adds to the blank is taken from a blank with eight. No cell was tested for whether bonds still join the silica to the hafnia.", "check_against_measurements": "At this dose the method failed its check. With La, Al and Y, mean shifts from the blank were 0.37 V off, where predicting no shift gives 0.29, though the three came out in the measured order. From the stack with no layer, which wasn't the check's zero, they were 0.20 V off. The measured values were interpolated or scaled from other doses, and the other elements and quantities are unchecked at this one. No measured shift was compared for Sn. No measured shift was compared for W.", "limits": "There is no silicon channel, gate metal or fixed charge, and the layer was put at the interface by hand. The potentials have no explicit long-range electrostatics. PET-MAD's energies favour large dipoles more than r²SCAN's do, so it probably exaggerates differences between layers. The slab's free faces can set its gap. The melt's height is fixed by an assumed volume for each oxide, which the added thickness mostly repeats.", "note": "This is one small glass. Its step scatters from glass to glass by 0.6 to 1.2 V, depending on the layer, so only the mean of many is a prediction. A state's shares are as the DFT code divides it among the atoms, and another division would give other shares.", "zero_of_the_shifts": "The blank only adds HfO₂ to HfO₂, which should shift nothing, yet its vacuum step lies 0.41 ± 0.05 V from that of the stack with no layer, for an unknown cause. So the zero of these shifts is unsure by about that much, and those from the blank were mostly more negative than the measured ones.", "threshold_shift_of_all_cells_V": {"mean": -0.424, "standard_error": 0.084, "cells": 115, "mean_from_the_stack_with_no_layer": -0.031}, "r2SCAN": {"vacuum_step_hafnia_less_silica_eV": -1.244, "slab_gap_eV": 2.567, "highest_filled_state_shares": {"O": 0.94, "Si": 0.0, "Hf": 0.06, "W": 0.0, "Sn": 0.0}, "lowest_empty_state_shares": {"O": 0.43, "Si": 0.0, "Hf": 0.03, "W": 0.38, "Sn": 0.16}, "threshold_shift_V": -0.443, "largest_force_left_eV_per_angstrom": 0.067, "dopants": {"Sn": {"effective_coordination_number": 4.45, "oxygen_bond_angstrom": 1.978, "share_of_its_oxygens_on_Si": 0.32, "share_of_its_oxygens_on_Hf": 0.24}, "W": {"effective_coordination_number": 4.69, "oxygen_bond_angstrom": 1.851, "share_of_its_oxygens_on_Si": 0.16, "share_of_its_oxygens_on_Hf": 0.52}}, "Si_O_Si_bridges": 41, "oxygens_on_one_Si": 14, "O_O_bonds": 0}, "structure_from_the_learned_potentials": {"cell_angstrom": [10.5, 10.5, 32.0], "elements": "O O O O O Si O Si O O O O Si O Si O Si O Si O O O O Si O Si Si Si O Si O O O Si O Si Si O Si Si O O Si O O Si O Si O O O O O O O Si Si O O O O Si O O O O O O Si O O Si O Hf O O O O Hf Hf O O Hf O O Hf O O Hf O Hf O O O O O Hf O Hf O O O O O O O Hf O O O Hf Hf Hf O O Hf O Hf Hf O O O Hf Hf Hf O O O O O O Hf Hf Hf O O Hf O O O O O O Hf W W W O Sn O Sn O O Sn O O W O O W O O O O O O O O O O O O O O Sn O Sn O O O O O O W O Sn", "tags": "000101110101011001100000000101101110000000101101110011000101111110111101122221211211221121212222121122221221211221121212221111222112111211111212111111111111111111111111111111111111111111", "positions_angstrom": [[1.98, 3.914, 8.03], [7.871, 2.614, 8.147], [5.545, 5.747, 6.651], [5.384, 7.946, 10.389], [4.013, 0.08, 6.071], [5.152, 9.741, 13.156], [4.161, 6.544, 13.404], [2.585, 6.195, 10.176], [9.98, 6.447, 5.27], [3.436, 1.856, 18.324], [4.756, 4.007, 8.419], [7.264, 2.309, 12.614], [0.583, 4.335, 8.759], [0.43, 10.306, 13.731], [4.256, 8.583, 9.392], [0.914, 9.46, 9.009], [7.845, 2.907, 6.532], [3.591, 4.974, 10.552], [2.092, 10.452, 9.629], [8.814, 4.104, 6.011], [8.344, 1.584, 5.697], [6.611, 7.559, 8.328], [1.002, 4.284, 5.616], [5.262, 9.753, 6.687], [1.362, 9.98, 6.495], [8.335, 0.04, 6.219], [10.143, 5.045, 6.11], [8.591, 1.576, 12.054], [5.351, 8.254, 6.064], [3.748, 2.746, 14.597], [9.96, 2.309, 12.525], [2.798, 0.661, 8.323], [7.103, 5.414, 12.59], [9.498, 9.598, 13.486], [2.41, 7.128, 11.495], [9.176, 7.733, 5.908], [5.084, 4.227, 6.85], [10.095, 8.07, 7.205], [2.203, 3.553, 6.441], [0.196, 9.522, 7.56], [6.27, 3.27, 6.282], [4.989, 9.603, 8.274], [5.662, 2.276, 12.348], [9.394, 0.018, 7.474], [8.5, 1.598, 10.43], [4.933, 4.289, 9.987], [2.123, 1.965, 6.136], [2.986, 7.58, 12.953], [8.598, 0.021, 12.507], [6.076, 5.434, 9.964], [6.756, 10.362, 6.558], [8.835, 9.25, 5.29], [3.637, 9.094, 13.056], [4.394, 9.59, 17.532], [10.26, 2.956, 8.932], [2.582, 0.539, 6.724], [6.294, 7.138, 6.781], [5.587, 5.014, 19.715], [7.734, 7.048, 6.1], [3.288, 9.549, 10.244], [8.498, 4.24, 10.431], [8.329, 5.505, 11.486], [6.251, 8.684, 12.603], [3.298, 7.228, 9.05], [1.563, 0.914, 10.807], [10.331, 5.324, 7.712], [5.34, 2.997, 10.898], [1.154, 5.418, 9.883], [8.724, 2.886, 9.501], [4.93, 3.104, 13.515], [3.7, 4.014, 6.033], [6.558, 6.965, 9.826], [6.871, 2.471, 20.981], [1.82, 7.359, 25.203], [5.318, 0.676, 26.73], [0.07, 0.99, 24.904], [5.317, 3.483, 26.668], [1.695, 4.876, 22.804], [8.821, 2.109, 25.198], [3.593, 3.744, 22.58], [7.521, 0.131, 21.708], [1.818, 0.677, 26.726], [3.718, 9.15, 22.66], [6.648, 7.482, 15.159], [5.322, 8.736, 26.676], [5.321, 7.36, 25.207], [1.851, 10.376, 16.396], [1.857, 10.113, 22.858], [3.571, 10.025, 26.302], [0.629, 8.221, 20.794], [0.072, 10.027, 26.3], [5.227, 7.573, 19.099], [3.57, 0.991, 24.91], [8.821, 5.924, 26.728], [5.316, 5.923, 26.73], [7.074, 8.768, 24.725], [8.808, 1.762, 20.873], [0.07, 6.243, 24.908], [5.595, 0.97, 21.459], [3.534, 0.037, 20.978], [1.819, 5.923, 26.724], [3.57, 6.244, 24.908], [1.816, 3.484, 26.663], [7.07, 6.244, 24.915], [2.238, 2.242, 22.925], [3.564, 3.513, 24.713], [0.068, 4.772, 26.292], [5.331, 10.238, 23.122], [0.07, 8.764, 24.722], [2.249, 6.806, 16.646], [10.273, 4.055, 22.599], [3.566, 4.773, 26.294], [5.319, 2.109, 25.201], [8.798, 2.378, 23.002], [1.638, 7.508, 13.877], [7.071, 10.026, 26.306], [5.27, 2.389, 23.036], [1.819, 2.108, 25.194], [6.985, 8.83, 22.522], [1.823, 8.734, 26.672], [8.819, 3.485, 26.667], [0.065, 3.514, 24.71], [1.794, 6.397, 21.416], [1.85, 4.791, 16.472], [0.16, 8.916, 22.668], [8.837, 8.126, 23.003], [7.068, 3.518, 24.715], [7.07, 0.994, 24.916], [8.822, 8.736, 26.68], [4.066, 2.729, 20.724], [9.357, 2.934, 18.913], [7.068, 4.774, 26.299], [7.202, 3.854, 22.616], [1.655, 1.028, 21.411], [3.362, 5.19, 20.994], [8.825, 0.677, 26.727], [5.069, 6.438, 21.269], [1.681, 7.535, 23.09], [5.264, 7.598, 23.069], [8.702, 3.995, 21.035], [7.0, 7.042, 21.131], [3.579, 8.767, 24.72], [8.704, 5.062, 23.231], [8.821, 7.363, 25.208], [9.592, 4.639, 19.309], [7.061, 9.211, 15.831], [4.404, 9.27, 19.426], [2.505, 2.192, 13.683], [5.051, 1.094, 17.319], [9.535, 6.822, 15.216], [1.655, 1.385, 17.641], [5.19, 0.694, 12.421], [1.15, 0.511, 19.374], [7.257, 7.319, 19.136], [0.186, 8.849, 17.998], [10.237, 0.026, 21.448], [0.012, 6.494, 13.86], [8.742, 8.411, 19.853], [5.419, 4.922, 22.564], [4.472, 3.714, 19.15], [3.36, 4.067, 15.425], [5.457, 0.39, 19.288], [5.616, 9.825, 14.74], [0.171, 5.376, 20.746], [0.272, 2.527, 21.219], [9.69, 8.111, 12.978], [3.206, 4.54, 18.238], [0.345, 5.093, 18.124], [0.875, 5.092, 14.651], [8.597, 9.555, 14.934], [6.806, 0.314, 16.693], [1.054, 2.942, 16.737], [7.987, 6.872, 10.608], [9.685, 5.594, 12.403], [2.106, 8.619, 17.166], [2.672, 8.777, 19.086], [1.144, 1.302, 12.697], [4.271, 1.577, 15.581], [9.022, 0.386, 19.256], [7.416, 8.362, 17.409], [3.443, 7.715, 21.185], [5.533, 9.159, 20.976], [8.201, 5.638, 18.696], [10.138, 9.512, 19.561], [5.664, 2.953, 18.041], [6.084, 6.879, 13.375]]}, "structure_after_r2SCAN": {"cell_angstrom": [10.5, 10.5, 32.0], "elements": "O O O O O Si O Si O O O O Si O Si O Si O Si O O O O Si O Si Si Si O Si O O O Si O Si Si O Si Si O O Si O O Si O Si O O O O O O O Si Si O O O O Si O O O O O O Si O O Si O Hf O O O O Hf Hf O O Hf O O Hf O O Hf O Hf O O O O O Hf O Hf O O O O O O O Hf O O O Hf Hf Hf O O Hf O Hf Hf O O O Hf Hf Hf O O O O O O Hf Hf Hf O O Hf O O O O O O Hf W W W O Sn O Sn O O Sn O O W O O W O O O O O O O O O O O O O O Sn O Sn O O O O O O W O Sn", "tags": "000101110101011001100000000101101110000000101101110011000101111110111101122221211211221121212222121122221221211221121212221111222112111211111212111111111111111111111111111111111111111111", "positions_angstrom": [[1.98, 3.914, 8.03], [7.871, 2.614, 8.147], [5.545, 5.747, 6.651], [5.348, 7.921, 10.371], [4.013, 0.08, 6.071], [5.145, 9.735, 13.068], [4.12, 6.546, 13.357], [2.565, 6.201, 10.166], [9.98, 6.447, 5.27], [3.358, 1.738, 18.096], [4.756, 4.007, 8.419], [7.25, 2.287, 12.569], [0.583, 4.335, 8.759], [0.421, 10.331, 13.668], [4.237, 8.578, 9.375], [0.914, 9.46, 9.009], [7.845, 2.907, 6.532], [3.586, 4.994, 10.55], [2.09, 10.448, 9.618], [8.814, 4.104, 6.011], [8.344, 1.584, 5.697], [6.611, 7.559, 8.328], [1.002, 4.284, 5.616], [5.262, 9.753, 6.687], [1.362, 9.98, 6.495], [8.335, 0.04, 6.219], [10.143, 5.045, 6.11], [8.572, 1.56, 12.009], [5.351, 8.254, 6.064], [3.725, 2.749, 14.452], [9.924, 2.316, 12.486], [2.798, 0.661, 8.323], [7.083, 5.412, 12.551], [9.506, 9.595, 13.407], [2.349, 7.125, 11.484], [9.176, 7.733, 5.908], [5.084, 4.227, 6.85], [10.095, 8.07, 7.205], [2.203, 3.553, 6.441], [0.196, 9.522, 7.56], [6.27, 3.27, 6.282], [4.989, 9.603, 8.274], [5.658, 2.26, 12.275], [9.394, 0.018, 7.474], [8.49, 1.587, 10.392], [4.921, 4.301, 9.979], [2.123, 1.965, 6.136], [2.955, 7.6, 12.921], [8.589, 0.002, 12.438], [6.071, 5.437, 9.964], [6.756, 10.362, 6.558], [8.835, 9.25, 5.29], [3.627, 9.1, 12.982], [4.326, 9.469, 17.256], [10.26, 2.956, 8.932], [2.582, 0.539, 6.724], [6.294, 7.138, 6.781], [5.537, 4.886, 19.46], [7.734, 7.048, 6.1], [3.278, 9.544, 10.237], [8.473, 4.239, 10.398], [8.304, 5.502, 11.444], [6.247, 8.669, 12.523], [3.266, 7.231, 9.033], [1.552, 0.933, 10.769], [10.331, 5.324, 7.712], [5.338, 2.986, 10.838], [1.144, 5.411, 9.881], [8.724, 2.885, 9.488], [4.943, 3.112, 13.428], [3.7, 4.014, 6.033], [6.543, 6.969, 9.817], [6.813, 2.333, 20.705], [1.756, 7.232, 24.926], [5.254, 0.549, 26.453], [0.006, 0.862, 24.627], [5.252, 3.356, 26.391], [1.64, 4.763, 22.54], [8.757, 1.982, 24.921], [3.527, 3.631, 22.321], [7.461, -0.002, 21.453], [1.754, 0.549, 26.448], [3.642, 9.014, 22.402], [6.61, 7.45, 15.075], [5.257, 8.609, 26.4], [5.257, 7.233, 24.93], [1.819, 10.329, 16.141], [1.787, 9.995, 22.599], [3.507, 9.898, 26.025], [0.603, 8.105, 20.514], [0.007, 9.9, 26.023], [5.178, 7.456, 18.829], [3.505, 0.863, 24.633], [8.756, 5.796, 26.451], [5.251, 5.795, 26.453], [7.01, 8.641, 24.448], [8.744, 1.608, 20.6], [0.005, 6.115, 24.631], [5.532, 0.843, 21.21], [3.48, -0.104, 20.723], [1.754, 5.796, 26.446], [3.505, 6.116, 24.631], [1.752, 3.356, 26.386], [7.005, 6.117, 24.638], [2.166, 2.128, 22.644], [3.499, 3.386, 24.436], [0.003, 4.645, 26.016], [5.255, 10.104, 22.858], [0.005, 8.636, 24.445], [2.24, 6.725, 16.517], [10.219, 3.92, 22.323], [3.502, 4.646, 26.017], [5.254, 1.981, 24.924], [8.733, 2.249, 22.728], [1.635, 7.571, 13.88], [7.007, 9.899, 26.029], [5.208, 2.256, 22.769], [1.754, 1.981, 24.917], [6.927, 8.707, 22.268], [1.759, 8.607, 26.395], [8.754, 3.357, 26.39], [0.0, 3.387, 24.432], [1.73, 6.27, 21.132], [1.824, 4.733, 16.302], [0.106, 8.788, 22.393], [8.781, 8.008, 22.728], [7.004, 3.39, 24.438], [7.006, 0.867, 24.64], [8.757, 8.608, 26.403], [4.003, 2.6, 20.475], [9.336, 2.799, 18.599], [7.004, 4.646, 26.022], [7.15, 3.717, 22.343], [1.598, 0.899, 21.144], [3.309, 5.068, 20.741], [8.76, 0.55, 26.45], [5.011, 6.307, 21.014], [1.629, 7.416, 22.807], [5.194, 7.469, 22.793], [8.649, 3.842, 20.746], [6.946, 6.904, 20.883], [3.514, 8.639, 24.443], [8.646, 4.936, 22.929], [8.757, 7.235, 24.931], [9.527, 4.496, 19.041], [7.06, 9.182, 15.713], [4.352, 9.135, 19.19], [2.475, 2.328, 13.482], [4.961, 0.977, 17.07], [9.517, 6.775, 15.112], [1.57, 1.328, 17.394], [5.179, 0.683, 12.327], [1.084, 0.398, 19.105], [7.211, 7.175, 18.907], [0.149, 8.753, 17.699], [10.174, -0.109, 21.169], [0.01, 6.506, 13.762], [8.733, 8.236, 19.591], [5.363, 4.785, 22.295], [4.415, 3.59, 18.912], [3.391, 4.043, 15.329], [5.377, 0.253, 19.034], [5.608, 9.809, 14.641], [0.112, 5.233, 20.482], [0.204, 2.386, 20.942], [9.738, 8.121, 12.872], [3.107, 4.414, 18.062], [0.292, 5.0, 17.891], [0.915, 5.093, 14.465], [8.618, 9.519, 14.844], [6.79, 0.282, 16.564], [0.987, 2.873, 16.46], [7.974, 6.883, 10.59], [9.671, 5.59, 12.33], [2.096, 8.572, 16.886], [2.626, 8.667, 18.816], [1.109, 1.331, 12.636], [4.156, 1.484, 15.354], [8.951, 0.23, 18.983], [7.409, 8.33, 17.281], [3.396, 7.598, 20.901], [5.494, 9.022, 20.714], [8.122, 5.492, 18.426], [10.096, 9.376, 19.28], [5.579, 2.84, 17.769], [6.038, 6.87, 13.301]]}, "run_times": ["melt and quench of 2 cells with the learned potential PET-MAD, 64 runs (186 atoms): 2,515 to 9,291 s each on 4 vCPUs (AMD EPYC, Intel Xeon).", "r²SCAN relaxation, 127 runs (186 atoms): 167 to 864 s each on 16 vCPUs (AMD EPYC, Intel Xeon).", "HSE06 single point, 4 runs (186 atoms): 613 to 890 s each on 16 vCPUs (AMD EPYC)."]}